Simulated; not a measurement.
{"formula": "Ba2V(BO3)2", "space_group": "C2/m", "property": "electronic permittivity and Born charges", "method": {"name": "HSE06 perturbation theory, with the ions held, on the structure from r²SCAN+U (U = 1 eV on V), in its magnetic order and averaged over that order's domains", "program": "dft", "known_error": "In our tests of HSE06 on 15 magnetic insulators, beside four in which it gave no value or didn't finish, the electronic permittivity was typically 6% from the measured one, and no crystal's mean error was much over 10%, except in two compounds of Eu, whose values were 20 and 51% too high."}, "notes": ["The indices and the reflectance, at normal incidence, hold well below the gap and above the vibrations, and the polarisability is by Clausius and Mossotti's relation. A single permittivity is a mean over directions, and the single index and the reflectance follow from the mean electronic permittivity. The principal indices are listed lowest first, and the birefringence is their spread.", "Tensors have x along a and y in the plane of a and b, and a Born tensor is that of the atom at its site's listed position, with a row for each direction of the field. An element's sites are numbered in the structure's order.", "The structure's stability wasn't tested in HSE06.", "The remaining notes are on the crystal's structure and ground state.", "In our tests on oxides, the gap in r²SCAN with a U missed measured ones by 0.5 eV on average, and was about as often too wide as too narrow.", "r²SCAN+U can choose the wrong magnetic order, or give one to a crystal that really has none."], "caution": "The crystal's structure or ground state is in some doubt; see the notes after the results.", "structure": {"cell": {"a": 9.407, "b": 5.352, "c": 6.343, "beta": 118.47}, "sites": [["Ba", "4i", 0.2168, 0, 0.6785], ["V", "2a", 0, 0, 0], ["B", "4i", 0.4232, 0, 0.2323], ["O", "4i", 0.2654, 0, 0.1912], ["O", "8j", 0.0033, 0.2767, 0.2511]], "relaxed_in": "r²SCAN+U (U = 1 eV on V)", "starting_structure": "a calculated one from the Open Quantum Materials Database"}, "values": {"electronic_permittivity": 3.4, "refractive_index": 1.84, "principal_refractive_indices": [1.765, 1.874, 1.889], "birefringence": 0.124, "reflectance_below_the_gap": 0.088, "electronic_polarisability_Å3_per_formula_unit": 14.9, "electronic_permittivity_tensor": [[3.56, 0, 0.05], [0, 3.51, 0], [0.05, 0, 3.12]], "born_charges_e": [{"site": "Ba", "mean": 2.82, "tensor": [[3.01, 0, 0.02], [0, 2.93, 0], [0.02, 0, 2.51]]}, {"site": "V", "mean": 2.02, "tensor": [[2.1, 0, -0.13], [0, 2.14, 0], [-0.05, 0, 1.82]]}, {"site": "B", "mean": 2.15, "tensor": [[2.87, 0, 0.38], [0, 2.93, 0], [0.35, 0, 0.64]]}, {"site": "O1", "mean": -1.96, "tensor": [[-2.77, 0, -0.3], [0, -1.8, 0], [-0.33, 0, -1.32]]}, {"site": "O2", "mean": -2.01, "tensor": [[-2.08, 0.39, -0.02], [0.37, -2.57, -0.03], [-0.01, -0.05, -1.37]]}]}, "ground_state": {"method": "r²SCAN+U", "program": "dft", "energy_above_hull_meV_per_atom": 0, "magnetic_order": "antiferromagnetic"}, "notes_on_the_results": {"notes": ["The remaining notes are on the crystal's structure and ground state.", "The lowest calculated mixture of competing phases rests on the fitted energy of V, with which that metal's compounds are usually off by 0.1 eV for each of its atoms, and seldom by over 0.3. Alloys and other metal-rich compounds of V are left out in r²SCAN+U, and one of them might lower the mixture."]}, "run_times": {"this_property": ["HSE06 single point (22 atoms, 18 k-points, spin-polarised): 14 s on 16 vCPUs (AMD EPYC).", "HSE06 DFPT permittivity and Born charges with their ground state (22 atoms, 18 k-points, further k-points of its own for the field's response, spin-polarised): 2.0 min on 32 vCPUs (AMD EPYC).", "Together these used 69 vCPU-minutes."]}}